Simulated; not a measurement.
{"formula": "Ce2CuSbS5", "space_group": "Ima2", "property": "a calculation that gave no result", "of": {"calculation": "small strains"}, "method": {"name": "small strains, for the crystal as relaxed in r²SCAN", "program": "The DFT code for the ground state"}, "notes": ["The remaining notes are on the crystal's structure and ground state.", "r²SCAN leaves the 4f electron of trivalent Ce at the Fermi level, which can make an insulator a metal. A partly filled 4f shell has several states in r²SCAN, and a calculation can end in one that is up to 0.1 eV per atom above the lowest.", "Beside the open 4f shell of trivalent Ce, Eu or Yb, the gap in r²SCAN usually opens at the 4f levels, and was 4 to 8 times too narrow in our tests on five oxides.", "r²SCAN can choose the wrong magnetic order, or give one to a crystal that really has none."], "caution": "The crystal's structure or ground state is in some doubt; see the notes after the results.", "structure": {"cell": {"a": 13.255, "b": 7.535, "c": 7.65}, "sites": [["Ce", "4a", 0, 0, 0], ["Ce", "4b", 0.25, 0.139, 0.3849], ["Cu", "4a", 0, 0, 0.5339], ["Sb", "4b", 0.25, 0.6759, 0.2178], ["S", "4b", 0.25, 0.5094, 0.498], ["S", "8c", 0.1052, 0.1828, 0.6703], ["S", "8c", 0.1015, 0.6572, 0.8304]], "relaxed_in": "r²SCAN", "starting_structure": "a measured one from the Crystallography Open Database"}, "ground_state": {"method": "r²SCAN", "program": "dft", "energy_above_hull_meV_per_atom": 29, "magnetic_order": "antiferromagnetic"}, "notes_on_the_results": {"notes": ["A strained cell's electrons did not reach self-consistency.", "The remaining notes are on the crystal's structure and ground state.", "The ground state's band edges weren't searched for again with spin–orbit coupling, so its gap with that may be too wide."]}, "run_times": {"this_calculation": ["r²SCAN relaxation in a fixed cell for the elastic constants, with its SCF unconverged, 26 runs (36 atoms, 6×6×6 k-mesh, spin-polarised): 21 to 50 min each on 32 vCPUs (AMD EPYC), summing to 14 h."]}}